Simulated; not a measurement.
{"formula": "CaLaMnNbO6", "space_group": "Pc", "property": "infrared spectrum", "method": {"name": "r²SCAN+U (U = 1.7 eV on Mn), from the harmonic vibrations at Γ and the Born charges, with those charges from Berry phases, and with the electronic permittivity in HSE06", "program": "dft", "known_error": "In our tests of r²SCAN on 200 measured infrared and Raman lines of 41 crystals, half of the frequencies were within 1.6% and nine in ten within 7%, soft ones worst, but no intensity was compared with a measurement; none of those tests was on a magnet."}, "notes": ["In our tests HSE06's electronic permittivity was 5% below the measured one in MnO, and 7 to 25% below PBEsol+U's in four oxides.", "By symmetry, the optical modes are 28A′ + 29A″, seen in both Raman and infrared spectra.", "Only a few kinds of bond are examined in naming a mode's motion, so it may also stretch others.", "The magnetic order has less symmetry than the atoms, and the modes are averaged over its domains, so any splitting that it causes is left out.", "The lines are at their harmonic, transverse frequencies. Stability away from Γ wasn't calculated. Intensities are areas, averaged over directions and for a mole of the formula as it's written. A relative one has the largest as 100. Brackets give the direction of the field that is absorbed. Only the main shares of the kinetic energy are given.", "The remaining notes are on the crystal's structure and ground state.", "In our tests on oxides of divalent Mn or Ni, the gap in r²SCAN with a U was mostly too narrow, by up to 1.8 eV.", "r²SCAN+U can choose the wrong magnetic order, or give one to a crystal that really has none."], "caution": "Some of these results are doubtful; see the notes after them.", "structure": {"cell": {"a": 5.579, "b": 5.761, "c": 9.724, "beta": 124.86}, "sites": [["Ca", "2a", 0, 0.1952, 0], ["La", "2a", 0.4706, 0.2987, 0.4962], ["Mn", "2a", 0.2329, 0.2492, 0.7487], ["Nb", "2a", 0.7317, 0.2468, 0.2466], ["O", "2a", 0.0685, 0.0539, 0.2978], ["O", "2a", 0.3947, 0.4363, 0.1996], ["O", "2a", 0.4872, 0.0363, 0.693], ["O", "2a", 0.5999, 0.2833, 0.0102], ["O", "2a", 0.8762, 0.21, 0.4873], ["O", "2a", 0.9758, 0.4663, 0.8058]], "relaxed_in": "r²SCAN+U (U = 1.7 eV on Mn)", "starting_structure": "a calculated one from the Materials Project"}, "values": {"infrared_active_lines": 57, "strongest_line_cm-1": 331, "its_intensity_km_per_mol": 1085, "total_intensity_km_per_mol": 11489, "highest_polar_longitudinal_frequency_cm-1": 727, "lines": [{"frequency_cm-1": 80, "symmetry": "A″ (∥ b)", "relative_intensity": 0, "raman_active": true, "kinetic_energy": "La 55%, Nb 26%"}, {"frequency_cm-1": 87, "symmetry": "A′ (⊥ b)", "relative_intensity": 1, "raman_active": true, "kinetic_energy": "La 78%, Nb 16%"}, {"frequency_cm-1": 102, "symmetry": "A″ (∥ b)", "relative_intensity": 0, "raman_active": true, "kinetic_energy": "La 68%"}, {"frequency_cm-1": 115, "symmetry": "A′ (⊥ b)", "relative_intensity": 56, "raman_active": true, "kinetic_energy": "O 57%, Ca 19%"}, {"frequency_cm-1": 129, "symmetry": "A′ (⊥ b)", "relative_intensity": 2, "raman_active": true, "kinetic_energy": "O 59%, Ca 21%, La 15%"}, {"frequency_cm-1": 140, "symmetry": "A′ (⊥ b)", "relative_intensity": 11, "raman_active": true, "kinetic_energy": "La 55%, O 16%"}, {"frequency_cm-1": 141, "symmetry": "A″ (∥ b)", "relative_intensity": 1, "raman_active": true, "kinetic_energy": "Mn 35%, La 26%, O 20%"}, {"frequency_cm-1": 144, "symmetry": "A″ (∥ b)", "relative_intensity": 2, "raman_active": true, "kinetic_energy": "O 44%, Ca 40%"}, {"frequency_cm-1": 145, "symmetry": "A′ (⊥ b)", "relative_intensity": 7, "raman_active": true, "kinetic_energy": "Ca 34%, Mn 27%, Nb 20%"}, {"frequency_cm-1": 155, "symmetry": "A″ (∥ b)", "relative_intensity": 0, "raman_active": true, "kinetic_energy": "Mn 46%, Nb 28%"}, {"frequency_cm-1": 156, "symmetry": "A′ (⊥ b)", "relative_intensity": 56, "raman_active": true, "kinetic_energy": "O 42%, La 34%"}, {"frequency_cm-1": 160, "symmetry": "A′ (⊥ b)", "relative_intensity": 0, "raman_active": true, "kinetic_energy": "Ca 63%, Mn 17%"}, {"frequency_cm-1": 160, "symmetry": "A″ (∥ b)", "relative_intensity": 18, "raman_active": true, "kinetic_energy": "La 57%, O 17%"}, {"frequency_cm-1": 167, "symmetry": "A″ (∥ b)", "relative_intensity": 23, "raman_active": true, "kinetic_energy": "O 33%, Mn 28%, Ca 26%"}, {"frequency_cm-1": 186, "symmetry": "A″ (∥ b)", "relative_intensity": 44, "raman_active": true, "kinetic_energy": "O 55%, Ca 18%, Mn 18%"}, {"frequency_cm-1": 193, "symmetry": "A″ (∥ b)", "relative_intensity": 0, "raman_active": true, "kinetic_energy": "Ca 43%, O 32%"}, {"frequency_cm-1": 199, "symmetry": "A′ (⊥ b)", "relative_intensity": 77, "raman_active": true, "kinetic_energy": "Mn 67%, O 28%"}, {"frequency_cm-1": 201, "symmetry": "A″ (∥ b)", "relative_intensity": 1, "raman_active": true, "kinetic_energy": "O 57%, Ca 32%"}, {"frequency_cm-1": 204, "symmetry": "A″ (∥ b)", "relative_intensity": 3, "raman_active": true, "kinetic_energy": "O 59%, Mn 23%"}, {"frequency_cm-1": 207, "symmetry": "A′ (⊥ b)", "relative_intensity": 51, "raman_active": true, "kinetic_energy": "Mn 69%, O 19%"}, {"frequency_cm-1": 223, "symmetry": "A″ (∥ b)", "relative_intensity": 16, "raman_active": true, "kinetic_energy": "Mn 43%, O 39%"}, {"frequency_cm-1": 226, "symmetry": "A′ (⊥ b)", "relative_intensity": 1, "raman_active": true, "kinetic_energy": "O 37%, Ca 19%, Mn 17%"}, {"frequency_cm-1": 234, "symmetry": "A′ (⊥ b)", "relative_intensity": 2, "raman_active": true, "kinetic_energy": "Ca 51%, O 32%"}, {"frequency_cm-1": 236, "symmetry": "A″ (∥ b)", "relative_intensity": 46, "raman_active": true, "kinetic_energy": "O 42%, Ca 38%"}, {"frequency_cm-1": 249, "symmetry": "A′ (⊥ b)", "relative_intensity": 0, "raman_active": true, "kinetic_energy": "O 84%"}, {"frequency_cm-1": 258, "symmetry": "A″ (∥ b)", "relative_intensity": 0, "raman_active": true, "kinetic_energy": "O 73%"}, {"frequency_cm-1": 272, "symmetry": "A″ (∥ b)", "relative_intensity": 4, "raman_active": true, "kinetic_energy": "O 78%"}, {"frequency_cm-1": 280, "symmetry": "A′ (⊥ b)", "relative_intensity": 7, "raman_active": true, "kinetic_energy": "O 74%"}, {"frequency_cm-1": 282, "symmetry": "A″ (∥ b)", "relative_intensity": 2, "raman_active": true, "kinetic_energy": "O 67%"}, {"frequency_cm-1": 286, "symmetry": "A′ (⊥ b)", "relative_intensity": 5, "raman_active": true, "kinetic_energy": "O 56%, Nb 24%"}, {"frequency_cm-1": 301, "symmetry": "A″ (∥ b)", "relative_intensity": 28, "raman_active": true, "kinetic_energy": "O 51%, Nb 35%"}, {"frequency_cm-1": 305, "symmetry": "A′ (⊥ b)", "relative_intensity": 2, "raman_active": true, "kinetic_energy": "O 95%"}, {"frequency_cm-1": 320, "symmetry": "A′ (⊥ b)", "relative_intensity": 90, "raman_active": true, "kinetic_energy": "Nb 45%, O 41%"}, {"frequency_cm-1": 326, "symmetry": "A″ (∥ b)", "relative_intensity": 54, "raman_active": true, "kinetic_energy": "O 61%, Nb 28%"}, {"frequency_cm-1": 331, "symmetry": "A′ (⊥ b)", "relative_intensity": 100, "raman_active": true, "kinetic_energy": "O 58%, Nb 25%"}, {"frequency_cm-1": 346, "symmetry": "A′ (⊥ b)", "relative_intensity": 55, "raman_active": true, "kinetic_energy": "O 70%, Nb 21%"}, {"frequency_cm-1": 360, "symmetry": "A′ (⊥ b)", "relative_intensity": 2, "raman_active": true, "kinetic_energy": "O 96%"}, {"frequency_cm-1": 381, "symmetry": "A″ (∥ b)", "relative_intensity": 5, "raman_active": true, "kinetic_energy": "O 90%"}, {"frequency_cm-1": 388, "symmetry": "A″ (∥ b)", "relative_intensity": 15, "raman_active": true, "kinetic_energy": "O 72%, Nb 19%"}, {"frequency_cm-1": 417, "symmetry": "A′ (⊥ b)", "relative_intensity": 7, "raman_active": true, "kinetic_energy": "O 99%"}, {"frequency_cm-1": 424, "symmetry": "A″ (∥ b)", "relative_intensity": 0, "raman_active": true, "kinetic_energy": "O 97%"}, {"frequency_cm-1": 426, "symmetry": "A′ (⊥ b)", "relative_intensity": 3, "raman_active": true, "kinetic_energy": "O 100%"}, {"frequency_cm-1": 428, "symmetry": "A′ (⊥ b)", "relative_intensity": 0, "raman_active": true, "kinetic_energy": "O 87%"}, {"frequency_cm-1": 433, "symmetry": "A″ (∥ b)", "relative_intensity": 2, "raman_active": true, "kinetic_energy": "O 94%"}, {"frequency_cm-1": 470, "symmetry": "A″ (∥ b)", "relative_intensity": 2, "raman_active": true, "kinetic_energy": "O 99%"}, {"frequency_cm-1": 495, "symmetry": "A′ (⊥ b)", "relative_intensity": 12, "raman_active": true, "kinetic_energy": "O 94%", "motion": "stretches Nb–O"}, {"frequency_cm-1": 498, "symmetry": "A′ (⊥ b)", "relative_intensity": 12, "raman_active": true, "kinetic_energy": "O 100%", "motion": "stretches Nb–O"}, {"frequency_cm-1": 503, "symmetry": "A″ (∥ b)", "relative_intensity": 76, "raman_active": true, "kinetic_energy": "O 95%", "motion": "stretches Nb–O"}, {"frequency_cm-1": 511, "symmetry": "A′ (⊥ b)", "relative_intensity": 4, "raman_active": true, "kinetic_energy": "O 98%", "motion": "stretches Nb–O"}, {"frequency_cm-1": 519, "symmetry": "A′ (⊥ b)", "relative_intensity": 65, "raman_active": true, "kinetic_energy": "O 95%", "motion": "stretches Nb–O"}, {"frequency_cm-1": 520, "symmetry": "A″ (∥ b)", "relative_intensity": 9, "raman_active": true, "kinetic_energy": "O 98%", "motion": "stretches Nb–O"}, {"frequency_cm-1": 524, "symmetry": "A″ (∥ b)", "relative_intensity": 5, "raman_active": true, "kinetic_energy": "O 90%", "motion": "stretches Nb–O"}, {"frequency_cm-1": 536, "symmetry": "A′ (⊥ b)", "relative_intensity": 68, "raman_active": true, "kinetic_energy": "O 94%", "motion": "stretches Nb–O"}, {"frequency_cm-1": 560, "symmetry": "A″ (∥ b)", "relative_intensity": 1, "raman_active": true, "kinetic_energy": "O 84%", "motion": "stretches Nb–O"}, {"frequency_cm-1": 635, "symmetry": "A″ (∥ b)", "relative_intensity": 0, "raman_active": true, "kinetic_energy": "O 98%", "motion": "stretches Nb–O"}, {"frequency_cm-1": 719, "symmetry": "A″ (∥ b)", "relative_intensity": 0, "raman_active": true, "kinetic_energy": "O 99%", "motion": "stretches Nb–O"}, {"frequency_cm-1": 727, "symmetry": "A′ (⊥ b)", "relative_intensity": 0, "raman_active": true, "kinetic_energy": "O 100%", "motion": "stretches Nb–O"}]}, "ground_state": {"method": "r²SCAN+U", "program": "dft", "energy_above_hull_meV_per_atom": 0, "magnetic_order": "antiferromagnetic"}, "notes_on_the_results": {"notes": ["The second strongest line, at 320 cm⁻¹, is 90% as strong as the strongest, so a small error could make them change places.", "The Born charges, as means over directions and each element's atoms, are 2.47 for Ca, 4.23 for La, 2.71 for Mn, 6.65 for Nb and −2.68 for O. A line's dipole needn't follow from the mean Born charges, since their principal values run from −4.34 to −1.65 for O."]}, "run_times": {"this_property": ["r²SCAN+U finite-difference Γ-point phonons with their ground state (40 atoms, 32 k-points, spin-polarised): 1.8 h on 16 vCPUs (AMD EPYC).", "r²SCAN+U single point with Berry-phase polarisation, 121 runs (40 atoms, 54 k-points, spin-polarised): 59 to 98 s each on 16 vCPUs (AMD EPYC), summing to 2.6 h.", "HSE06 single point (40 atoms, 12 k-points, spin-polarised): 2.1 min on 16 vCPUs (AMD EPYC).", "HSE06 DFPT permittivity and Born charges with their ground state (40 atoms, 12 k-points, further k-points of its own for the field's response, spin-polarised): 21 min on 32 vCPUs (AMD EPYC).", "Together these used 82 vCPU-hours."]}}